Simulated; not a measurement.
{"subject": "Diffusion of one Mo adatom on Ta(110) with Mn in a quarter of its top layer", "series": ["Adatoms on Ta(110) with Mn in a quarter of its top layer, in which the adatom changes", "Mo adatoms on Ta(110), with a solute in a quarter of its top layer, in which the solute changes"], "substrate": "The cell has Mn₄Ta₆₀ and one adatom, in 11.37 × 11.37 Å at 109°, and is 22.4 Å high. It was cut from the bcc crystal (a = 3.281 Å in PBEsol), with close-packed rows along x, and its lowest 32 atoms are held. The added element's arrangement is a chosen model, p(2×2), and wasn't compared with others, such as mixed, clustered or misfitted ones. In PBEsol the slab's moments of over 0.3 μB are all parallel. The clean slab was relaxed in each semilocal method, also from one random shake, after which it distorted by up to 0.16 Å in RPBE (which lowers the cell by 0.10 eV). Each method keeps its own lowest structure, and the others' began from r²SCAN+rVV10's. The lowest site's slab was also relaxed without its adatom. That found nothing lower in r²SCAN+rVV10 and RPBE. It ended under that clean slab, by 0.03 eV in PBEsol (with atoms moved by up to 0.1 Å). So there adsorption energies count from that reconstructed layer, which this cell's size may select, and whose arrangement the site may or may not share. The clean surface's other values, the changes from it and the names of places are of the first structure. No other reconstruction was tried, whatever the real face does.", "method": {"PBEsol": "Plane-wave PAW in the DFT code, with a cutoff of 420 eV (the middle of a smooth one), 3 × 3 k-points centred on Γ, Gaussian smearing of 0.15 eV extrapolated to zero, and a dipole correction. Spin is collinear, with a free moment. Each site and saddle is converged to 0.03 eV/Å on DFT's own forces, and each saddle's DFT curvature along its path is negative or nearly zero, unless a doubt says otherwise. Forces had an SCF tolerance of 1e-6 eV an atom, which is looser than the default. Each energy had the default, and the program's search for lower electronic states. In a magnetic slab that search keeps the order of the slab's moments.", "r²SCAN+rVV10": "Converged in the same way at its own lattice constant (+0.4%), with a cutoff of 510 eV. PBEsol's points didn't give its barriers, so it had a search of its own, from those paths.", "RPBE": "Converged in the same way at its own lattice constant (+1.8%), with a cutoff of 420 eV. PBEsol's points didn't give its barriers, so it had a search of its own, from those paths.", "search": "The learned potential PET-OMat-S v1.0.0, corrected to this case's 77 PBEsol points, proposed the structures. From 13 unlike places it found 4 sites and traced 7 paths between sites, and 6 exchanges with one surface atom, of which DFT followed the lowest if it came within about 0.6 eV of the hops. Every energy here is DFT's, but which sites a saddle joins, and the stability of each point in other directions, rest on that corrected potential.", "left_out": "The energies have no zero-point or thermal part, and no spin–orbit coupling. The cell is neutral, and the surface has no defects but those named."}, "known_errors": ["No measurement on a strained, capped, alloyed or partly covered metal was compared. Against 87 measured barriers on flat faces, mostly of metals, r²SCAN+rVV10's median error is 26% (0.08 eV), more often too high than too low, which misses our mark of 20%. Between cases that share an adatom or a substrate and differ by over 0.1 eV, it has the right order in 169 of 186 pairs, with a mean error of 47% of the mean difference. The measurements have errors too, and those of different laboratories sometimes differ severalfold. On the 67 that all three have, the median errors are 25% in r²SCAN+rVV10, 26% in PBEsol and 19% in RPBE.", "Against 26 measured adsorption energies of metal atoms, nearly all on metals, r²SCAN+rVV10's median error is 26% (0.53 eV; always guessing the measured median gives 15%), and it binds too strongly in 21. That misses our mark of 10%.", "A harder search from other starts, begun on another potential, was made for 24 random cases of this sort. It changed none of 31 barriers by over 0.03 eV, and 2 more had a value in only one of the searches. Rearranged structures are only met by chance, and it met one over 0.1 eV below the usual search's lowest in 1 of those cases. In one its lowest site was 1.6 eV (20%) higher.", "In 15 random cases on flat metals, two more layers with a finer k-mesh and more vacuum changed barriers by a mean of 0.01 eV (2% of their mean size) and at most 0.03 eV, and adsorption energies by a mean of 0.04 eV (1% or less of their mean size) and at most 0.14 eV. In 1 case the larger cell gave no barrier. In one more the two cells' lowest sites were unlike structures, 2.8 eV apart.", "In 11 random cases on flat metals, a wider cell changed barriers by a mean of 0.01 eV (3% of their mean size) and at most 0.07 eV, and adsorption energies by a mean of 0.04 eV (1% of their mean size) and at most 0.11 eV. In one more the two cells' lowest sites were unlike structures, 1.1 eV apart."], "meanings": "An adsorption energy is from the clean slab and the free atom, and is negative where the atom binds. A barrier for hopping is the highest saddle on the lowest route that was found from the adatom's lowest site to a copy of it, less that site's energy. A structure counts as rearranged, and not as a site, if an atom of the slab has left its place, or if the adatom lies over 2 Å below where it would touch the slab from above (by covalent radii). In an exchange the adatom takes a surface atom's place, and that atom becomes the adatom. Its barrier also counts from the lowest site.", "doubts": ["Some of these results are doubtful; see the notes after them."], "energies_eV": {"barrier for hopping, in the easiest direction": {"PBEsol": 1.811, "r²SCAN+rVV10": 1.292, "RPBE": 1.495}, "barrier for exchange with a surface atom": {"PBEsol": 0.403, "r²SCAN+rVV10": 0.853, "RPBE": 0.686}, "adsorption energy": {"PBEsol": -6.443, "r²SCAN+rVV10": -5.032, "RPBE": -5.071}, "adsorption energy in the rearranged structure": {"PBEsol": -6.467}}, "agreement_between_methods": ["The barrier for hopping spans 0.519 eV among these 3 methods, or 34% of their mean size.", "The adsorption energy spans 1.411 eV among these 3 methods, or 26% of their mean size.", "Of the easiest hop and exchange, exchange is lower in PBEsol, r²SCAN+rVV10 and RPBE.", "They agree on the sign of each energy that more than one of them gives."], "rates_per_second": {"about": "At 25, 100, 250 and 400 °C, for crossing one copy of that saddle from the site that its barrier counts from, by transition-state theory with no tunnelling or recrossing. Every method takes PBEsol's prefactors, which treat the adatom alone, on a held slab, as a quantum harmonic oscillator. The prefactors haven't been checked against measurements, and an error of 0.1 eV in a barrier changes a rate 49-fold at 25 °C and 5.6-fold at 400 °C.", "hopping, in the easiest direction": {"prefactor": "4.0e12, 4.0e12, 4.0e12, 4.0e12 (from vibrations of 4.2, 4.3 and 5.4 THz at the site, and 3.7 and 6.5 THz across the saddle)", "PBEsol": "9.8e-19, 1.4e-12, 1.4e-5, 1.1e-1", "r²SCAN+rVV10": "5.8e-10, 1.4e-5, 1.4e0, 8.5e2", "RPBE": "2.2e-13, 2.6e-8, 1.6e-2, 2.6e1", "fastest_over_slowest": "5.9e8, 1.0e7, 1.0e5, 7.7e3"}, "exchange with a surface atom": {"prefactor": "4.0e12, 4.0e12, 4.0e12, 4.0e12 (assumed to be that for hopping in the easiest direction, so these rates may be tenfold off or more)", "PBEsol": "6.2e5, 1.4e7, 5.3e8, 3.8e9", "r²SCAN+rVV10": "1.5e-2, 1.2e1, 2.4e4, 1.6e6", "RPBE": "1.0e1, 2.2e3, 9.9e5, 2.9e7", "fastest_over_slowest": "4.0e7, 1.2e6, 2.2e4, 2.3e3"}}, "routes_in_PBEsol": {"barrier for hopping, in the easiest direction": "Routes of this height span the whole plane. On the corrected potential one of them has 4 moves, of 3.3, 1.2, 1.6 and 0.3 Å, and advances by (1.9, -5.4) Å.", "barrier for exchange with a surface atom": "On the corrected potential the Ta atom that is pushed out ends 4.5 Å from where the adatom was."}, "sites_and_saddles_in_PBEsol": {"lowest site": {"place": "0.3 Å from a long bridge (the lattice's own site)", "nearest_neighbours_A": "1 Mn at 2.19, 1 Ta at 2.54, 2 Ta at 2.62", "height_over_the_clean_slab's_outermost_atom_A": 1.17, "most_displaced_atom_of_the_slab": "Mn, by 0.35 Å", "adatom's_Bader_charge_e": -0.45, "adatom's_Hirshfeld_moment_muB_along_the_top_layer's": 0.0, "change_in_the_work_function_eV": -0.19, "atoms_around_the_adatom_A": "Mo 0.00 0.00 0.00; Mn 0.96 1.36 -1.42; Ta -1.32 -1.86 -1.11; Ta 1.66 -1.68 -1.13; Ta -2.14 1.01 -1.13; Ta -0.16 -0.23 -3.16; Ta 3.67 1.09 -1.16; Ta -0.20 3.82 -1.16"}, "saddle of the hop": {"energy_over_the_lowest_site_eV": 1.811, "place": "a short bridge", "nearest_neighbours_A": "1 Ta at 2.37, 1 Ta at 2.39", "height_over_the_clean_slab's_outermost_atom_A": 1.8, "most_displaced_atom_of_the_slab": "Mn, by 0.25 Å", "adatom's_Bader_charge_e": -0.33, "adatom's_Hirshfeld_moment_muB_along_the_top_layer's": 0.26, "change_in_the_work_function_eV": -0.29, "adatom's_rough_share_of_the_motion_along_the_path": 0.91, "atoms_around_the_adatom_A": "Mo 0.00 0.00 0.00; Ta 0.59 -1.37 -1.84; Ta -0.46 1.45 -1.84; Ta -2.24 -1.10 -1.71; Mn 2.33 1.24 -1.92; Ta 3.44 -1.42 -1.76; Mn -3.34 1.43 -2.05"}, "saddle of the exchange": {"energy_over_the_lowest_site_eV": 0.403, "nearest_neighbours_A": "1 Mn at 2.23, 1 Ta at 2.48, 1 Ta at 2.66, 1 Ta at 2.70, 1 Ta at 2.79", "height_over_the_clean_slab's_outermost_atom_A": 0.16, "most_displaced_atom_of_the_slab": "Ta, by 1.48 Å, with its neighbours 1 Mn at 2.18, 1 Mo at 2.48, 1 Ta at 2.78 Å", "adatom's_Bader_charge_e": -0.49, "adatom's_Hirshfeld_moment_muB_along_the_top_layer's": 0.0, "change_in_the_work_function_eV": -0.03, "adatom's_rough_share_of_the_motion_along_the_path": 0.45, "atoms_around_the_adatom_A": "Mo 0.00 0.00 0.00; Mn -0.42 2.15 -0.43; Ta 1.06 -2.21 0.40; Ta -2.41 -1.12 -0.10; Ta 1.39 0.39 -2.29; Ta -1.45 0.38 -2.36; Ta 2.38 1.83 -0.15; Ta -0.45 -2.31 -2.19; Ta 3.41 -0.83 -0.10; Ta -3.16 1.62 -0.16; Ta 0.47 3.09 -2.40; Ta 2.36 -2.32 -2.30; Ta -1.48 -3.80 -0.11"}, "end of the exchange": {"nearest_neighbours_A": "1 Ta at 2.60, 1 Ta at 2.61, 1 Ta at 2.71, 1 Ta at 2.82, 1 Mn at 2.84, 1 Ta at 2.95, 1 Ta at 3.05, 1 Ta at 3.11", "height_over_the_clean_slab's_outermost_atom_A": -0.09, "most_displaced_atom_of_the_slab": "Ta, by 2.53 Å, with its neighbours 1 Mn at 2.20, 1 Mo at 2.60, 1 Ta at 2.70, 1 Ta at 2.83 Å", "place": "in the place of the atom that it pushed out", "adatom's_Bader_charge_e": -0.38, "adatom's_Hirshfeld_moment_muB_along_the_top_layer's": -0.01, "change_in_the_work_function_eV": -0.28, "atoms_around_the_adatom_A": "Mo 0.00 0.00 0.00; Ta 1.41 -1.72 1.35; Ta 0.93 1.25 -2.10; Ta -0.99 -1.43 -2.07; Ta -2.82 -0.06 0.09; Mn -1.05 2.64 -0.18; Ta 2.94 0.13 0.11; Ta 1.83 -1.47 -1.95; Ta -1.92 1.29 -2.08; Mn 0.71 -3.11 -0.21; Ta 1.76 2.69 0.10; Ta -1.98 -2.79 0.10"}, "other site 1": {"energy_over_the_lowest_site_eV": 0.028, "place": "0.4 Å from a long bridge (the lattice's own site)", "nearest_neighbours_A": "1 Mn at 2.15, 1 Ta at 2.53, 2 Ta at 2.78", "height_over_the_clean_slab's_outermost_atom_A": 1.5, "most_displaced_atom_of_the_slab": "Ta, by 0.19 Å", "adatom's_Bader_charge_e": -0.33, "adatom's_Hirshfeld_moment_muB_along_the_top_layer's": -0.01, "change_in_the_work_function_eV": -0.26, "atoms_around_the_adatom_A": "Mo 0.00 0.00 0.00; Mn -0.69 -0.97 -1.79; Ta 1.17 1.66 -1.51; Ta -1.66 1.70 -1.43; Ta 2.16 -1.00 -1.43; Ta 0.23 0.33 -3.75; Ta -3.50 -0.98 -1.49; Ta 0.25 -3.63 -1.49"}, "rearranged structure": {"energy_over_the_lowest_site_eV": -0.024, "nearest_neighbours_A": "2 Ta at 2.67, 1 Mn at 2.74, 2 Ta at 2.91, 2 Ta at 2.93, 1 Ta at 3.18, 1 Ta at 3.20", "height_over_the_clean_slab's_outermost_atom_A": -0.02, "most_displaced_atom_of_the_slab": "Mn, by 2.94 Å, with its neighbours 2 Ta at 2.53, 1 Mo at 2.74, 1 Ta at 2.99 Å", "adatom's_Bader_charge_e": -0.44, "adatom's_Hirshfeld_moment_muB_along_the_top_layer's": -0.11, "change_in_the_work_function_eV": -0.24, "atoms_around_the_adatom_A": "Mo 0.00 0.00 0.00; Ta -0.91 -1.34 -2.12; Ta 0.96 1.31 -2.12; Mn -1.70 1.20 1.79; Ta 2.91 -0.01 0.04; Ta 0.98 -2.74 0.04; Ta -2.93 -0.10 0.01; Ta -0.88 2.80 0.01; Ta -1.89 1.33 -2.18; Ta 1.93 -1.36 -2.15; Ta -1.86 -2.72 0.05; Ta 1.95 2.66 0.05"}}, "in_the_other_searches": {"r²SCAN+rVV10": {"lowest site": {"place": "0.4 Å from a long bridge (the lattice's own site)", "nearest_neighbours_A": "1 Mn at 2.20, 1 Ta at 2.58, 2 Ta at 2.71", "size_of_the_adatom's_moment_muB": 0.01}, "saddle of the easiest hop": {"place": "a short bridge", "nearest_neighbours_A": "2 Ta at 2.40", "size_of_the_adatom's_moment_muB": 1.05}}, "RPBE": {"lowest site": {"place": "0.5 Å from a long bridge (the lattice's own site)", "nearest_neighbours_A": "1 Mn at 2.21, 1 Ta at 2.63, 2 Ta at 2.75", "size_of_the_adatom's_moment_muB": 0.0}, "saddle of the easiest hop": {"place": "a short bridge", "nearest_neighbours_A": "1 Ta at 2.41, 1 Ta at 2.45", "size_of_the_adatom's_moment_muB": 0.62}}}, "clean_surface": {"work_function_eV": {"PBEsol": 4.61, "r²SCAN+rVV10": 4.64, "RPBE": 4.35}, "top_layer's_d_band_centre_from_the_Fermi_level_eV": {"PBEsol": {"Mn": -0.12, "Ta": 1.07}}, "largest_Hirshfeld_moment_of_an_atom_muB": {"PBEsol": 0.92, "r²SCAN+rVV10": 3.57, "RPBE": 3.35}}, "free_atom": {"moment_muB": {"PBEsol": 6.0, "r²SCAN+rVV10": 6.0, "RPBE": 6.0}}, "notes_on_the_results": {"doubts": ["RPBE converged on a lower saddle than the one given, which the search's last paths don't include, so it may have missed a lower route.", "The search met a structure in which the atom has gone beneath the surface, or displaced or reacted with its atoms, and which is 0.02 eV lower in PBEsol and 0.95 eV lower in r²SCAN+rVV10. So any barriers are those of a metastable adatom, and the barrier to that structure, which wasn't calculated, may be lower.", "The clean slab takes another structure in RPBE than in r²SCAN+rVV10, so their values are for unlike surfaces."]}, "run_times": ["r²SCAN+rVV10 relaxation of a bulk metal in the DFT code (1 atoms): 12 s on 8 vCPUs (AMD EPYC).", "r²SCAN+rVV10 relaxation of a clean slab (64 atoms): 1,336 s on 16 vCPUs (AMD EPYC).", "PBEsol relaxation of a bulk metal in the DFT code (1 atoms): 8 s on 8 vCPUs (AMD EPYC).", "PBEsol relaxation of a clean slab, 2 runs (64 atoms): 191 to 4,022 s each on 16 vCPUs (AMD EPYC).", "search for sites and paths on the learned potential PET-OMat-S v1.0.0 (65 atoms): 477 s on 8 vCPUs (AMD EPYC).", "PBEsol single points that steer the search in the DFT code, 10 runs (65 atoms): 534 to 2,574 s each on 16 vCPUs (AMD EPYC, Intel Xeon).", "search for sites and paths on the learned potential PET-OMat-S v1.0.0, corrected to the DFT points so far, 38 runs (65 atoms): 255 to 1,239 s each on 8 vCPUs (AMD EPYC, Intel Xeon).", "PBEsol points that settle a minimum, and its search for lower states, in the DFT code, 4 runs (65 atoms): 1,041 to 3,121 s each on 16 vCPUs (AMD EPYC, Intel Xeon).", "PBEsol points that settle a saddle, and its search for lower states, in the DFT code, 5 runs (65 atoms): 2,069 to 9,216 s each on 16 vCPUs (AMD EPYC, Intel Xeon, Intel Xeon 6975P-C).", "PBEsol single point of a clean slab, with the search for lower states, in the DFT code (64 atoms): 3,346 s on 16 vCPUs (Intel Xeon).", "PBEsol states of a free atom in the DFT code (1 atoms): 10 s on 8 vCPUs (AMD EPYC).", "PBEsol single points for the adatom's vibrations in the DFT code, 2 runs (65 atoms): 736 to 1,128 s each on 16 vCPUs (AMD EPYC, AMD EPYC 9755).", "r²SCAN+rVV10 single point of a clean slab, with the search for lower states, in the DFT code (64 atoms): 1,137 s on 16 vCPUs (AMD EPYC).", "r²SCAN+rVV10 states of a free atom in the DFT code (1 atoms): 32 s on 8 vCPUs (AMD EPYC).", "r²SCAN+rVV10 points that settle a minimum, and its search for lower states, in the DFT code, 5 runs (65 atoms): 92 to 254 s each on one H100.", "r²SCAN+rVV10 points that settle a saddle, and its search for lower states, in the DFT code, 2 runs (65 atoms): 9,150 to 15,132 s each on 16 vCPUs (Intel Xeon, Intel Xeon 6975P-C).", "r²SCAN+rVV10 points that settle a minimum, and its search for lower states, in the DFT code (65 atoms): 4,137 s on 16 vCPUs (Intel Xeon).", "RPBE relaxation of a bulk metal in the DFT code (1 atoms): 9 s on 8 vCPUs (AMD EPYC).", "RPBE relaxation of a clean slab, 2 runs (64 atoms): 156 to 1,514 s each on 16 vCPUs (AMD EPYC).", "RPBE single point of a clean slab, with the search for lower states, in the DFT code (64 atoms): 2,235 s on 16 vCPUs (AMD EPYC).", "RPBE states of a free atom in the DFT code (1 atoms): 9 s on 8 vCPUs (AMD EPYC).", "RPBE points that settle a minimum, and its search for lower states, in the DFT code, 16 runs (65 atoms): 126 to 275 s each on one H100.", "RPBE points that settle a saddle, and its search for lower states, in the DFT code (65 atoms): 5,927 s on 16 vCPUs (AMD EPYC).", "RPBE points that settle a saddle, and its search for lower states, in the DFT code, 35 runs (65 atoms): 78 to 459 s each on one H100.", "RPBE points that settle a minimum, and its search for lower states, in the DFT code (65 atoms): 4,267 s on 16 vCPUs (AMD EPYC).", "RPBE single points that steer the search in the DFT code, 41 runs (65 atoms): 26 to 70 s each on one H100.", "search for sites and paths on the learned potential PET-OMat-S v1.0.0, corrected to the DFT points so far, 4 runs (65 atoms): 319 to 1,156 s each on 16 vCPUs (AMD EPYC, Intel Xeon).", "PBEsol points that settle a saddle, and its search for lower states, in the DFT code (65 atoms): 109 s on one H100.", "PBEsol points that settle a minimum, and its search for lower states, in the DFT code, 3 runs (65 atoms): 106 to 145 s each on one H100.", "r²SCAN+rVV10 points that settle a saddle, and its search for lower states, in the DFT code, 2 runs (65 atoms): 195 to 216 s each on one H100.", "r²SCAN+rVV10 single points that steer the search in the DFT code, 11 runs (65 atoms): 40 to 91 s each on one H100.", "PBEsol relaxation of a clean slab (64 atoms): 32 s on one H100.", "PBEsol single point of a clean slab, with the search for lower states, in the DFT code (64 atoms): 55 s on one H100.", "r²SCAN+rVV10 relaxation of a clean slab (64 atoms): 32 s on one H100.", "r²SCAN+rVV10 single point of a clean slab, with the search for lower states, in the DFT code (64 atoms): 48 s on one H100.", "RPBE relaxation of a clean slab (64 atoms): 48 s on one H100.", "RPBE single point of a clean slab, with the search for lower states, in the DFT code (64 atoms): 80 s on one H100."]}